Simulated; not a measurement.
{"title": "Diffusion of Mg through NbC, by Nb vacancies", "series": ["Guests in NbC, on the Nb site", "Mg in conducting carbides, on a metal's site"], "method": "Plane-wave PAW DFT in our DFT code, in a neutral periodic cell of the ideal crystal, of fixed size, at 0 K, with no zero-point energy or spin–orbit coupling. The learned potential PET-OMat-S 1.0 proposed starting structures, and gives none of the values. r²SCAN relaxed them with quicker settings: a 2×2×2 k-mesh, a smearing of 0.2 eV, coarser grids, larger cores for a host's late metals, and plane waves that fade out around 390 eV. r²SCAN's energies are single points at those structures, on a 5×5×5 mesh (interpolated from a coarser one) with that cutoff at 390 eV and a search for lower electronic and magnetic states, and are extrapolated from a smearing of 0.1 eV to none. PBEsol, RPBE and optB86b-vdW gave single points on the coarse mesh, with spin only where r²SCAN has moments and with those structures stretched to each one's own lattice, and take r²SCAN's correction for the mesh.", "search": "The potential found 19 forms and tried 110 paths between them. r²SCAN then made 16 relaxations, screened the saddles that could matter by single points, and made 6 climbing-image elastic bands, from bent starts. No saddle's vibrations were calculated. The search allows one vacancy, within 5.8 Å of the guest, and at most one host atom on a wrong site, so it leaves out clusters of vacancies. This is diffusion through the perfect lattice, while in a real film grain boundaries are often much faster.", "definitions": "The migration barrier is the highest saddle of the lowest path found on which the guest can travel without end, over the defect's lowest form. The pair has to travel as a whole, so the vacancy must also get round the guest, or leave it and come back. A binding energy is positive where the two attract. The activation energies are the highest saddle over the lone guest on its site, with and without the cost of making the vacancy, and hold at low temperature while few guests are paired. But where a vacancy costs less than the binding energy, most guests on these sites are paired in equilibrium, so the one with equilibrium vacancies counts from the pair, and equals the migration barrier. Clusters aren't allowed for. A guest that prefers another sort of site has to pay that difference too. A removed host atom goes to a reservoir at either of two limits. Each is where the host meets that pure element (body-centred cubic Nb; diamond) or, if that comes first, where the other element's vacancies cost nothing. Each method has its own limits, which are named as in r²SCAN. These are outer bounds, which ignore antisites, the host's other compounds and any that the guest would form. A relaxation volume is by how much the defect would swell a free crystal, and directions are on the conventional cell's three axes.", "known_errors": "Against measurements, the main method's activation energies with equilibrium vacancies, taken at a pure element's chemical potential or midway between the two and not at these records' narrower limits, were 51% off on average (2.25 eV, and at worst 101% too high, for Mo in MoSi₂) for 10 cases in TiC, ZrC, NbC, NiAl, MoSi₂, TiSi₂, CoSi₂ and TiN, and 9 were too high. That misses our mark for the values. The other functionals erred alike. The cell's size and the search's limits explain a part. The rest, which wasn't tested, is probably that real samples are off stoichiometry, and diffuse by clusters of defects or along boundaries. So diffusion in a real film may be many decades faster. The barrier wasn't checked apart from the other terms. In tests, a final mesh 1.6 times as dense moved 9 barriers by 0.01 eV on average (0.4% of their size, and 0.03 eV at most), and 21 vacancies' formation energies by 0.03 eV on average (1.4% of their size, and 0.13 eV at most). Cells of twice the size moved 14 barriers by 0.09 eV on average (3.0% of their size, and 0.39 eV at most), and 12 vacancies' formation energies by 0.07 eV on average (2.3% of their size, and 0.29 eV at most). VASP in our DFT code's place moved 7 barriers by 0.01 eV on average (0.3% of their size, and 0.02 eV at most), and 4 vacancies' formation energies by 0.01 eV on average (0.3% of their size, and 0.02 eV at most). The search can miss a lower path or form. Of 53 routes that a test searched again, twice as hard and with other potentials, 4 ended with a saddle or a resting form over 0.1 eV lower, and 2 with one that much higher, by up to 23% of the barrier. Binding energies are less sure in proportion. The denser mesh moved 7 of them by 0.03 eV on average (9% of their size, and 0.06 eV at most), and the larger cells moved 10 by 0.04 eV (10%, and 0.14 eV at most).", "host": {"name": "NbC", "structure": "rock salt", "space_group": "Fm-3m (225)", "r²SCAN lattice constants, Å": [4.482, 4.482, 4.482], "r²SCAN bulk modulus, GPa": 311, "supercell": "128 sites, at least 12.68 Å from their images", "formation energy, eV per atom": {"r²SCAN": -0.69, "PBEsol": -0.63, "RPBE": -0.61, "optB86b-vdW": -0.65}, "r²SCAN mean Bader charges, e": {"Nb": 1.85, "C": -1.85}, "r²SCAN chemical potentials, in eV from the pure elements'": {"Nb-rich (where C vacancies cost nothing)": {"Nb": -1.32, "C": -0.06}, "C-rich": {"Nb": -1.38, "C": 0.0}}}, "values": {"migration barrier, eV": {"r²SCAN": 4.95, "PBEsol": 5.25, "RPBE": 4.83, "optB86b-vdW": 5.08}, "vacancy's formation energy, eV": {"against pure Nb": {"r²SCAN": 4.43, "PBEsol": 4.94, "RPBE": 4.22, "optB86b-vdW": 4.68}, "Nb-rich (where C vacancies cost nothing)": {"r²SCAN": 3.11, "optB86b-vdW": 3.5}, "C-rich": {"r²SCAN": 3.04, "optB86b-vdW": 3.38}}, "activation energy with equilibrium vacancies, eV": {"Nb-rich (where C vacancies cost nothing)": {"r²SCAN": 8.15, "optB86b-vdW": 8.68}, "C-rich": {"r²SCAN": 8.08, "optB86b-vdW": 8.55}}, "binding energy of the lowest pair, eV": {"r²SCAN": -0.09, "PBEsol": -0.09, "RPBE": -0.09, "optB86b-vdW": -0.09}, "activation energy at a fixed concentration of vacancies, eV": {"r²SCAN": 5.04, "PBEsol": 5.34, "RPBE": 4.92, "optB86b-vdW": 5.18}, "r²SCAN binding energy of a pair 5.49 Å apart, eV": -0.09, "the path's highest hop that moves the guest": {"in which": "the guest moves 3.0 Å", "its top over the lowest pair, eV": {"r²SCAN": 2.75, "PBEsol": 2.86, "RPBE": 2.63, "optB86b-vdW": 2.79}}, "directions": "That barrier is for travel in all three dimensions.", "agreement": "r²SCAN, PBEsol, RPBE and optB86b-vdW put the migration barrier from 4.83 to 5.25 eV, a spread of 8% of r²SCAN's value."}, "rates": {"about": "Each is log₁₀ of a rate in s⁻¹, as ν exp(−E/kT) with that functional's energy. ν is 5 THz, the frequency in a sine-shaped well of the limiting hop's r²SCAN height, length and mass. That leaves out the entropy and the number of equivalent hops, which can add two or more decades, and an error of 0.1 eV is 0.75 decades at 400 °C.", "one pair's passages over the highest saddle": {"100 °C": {"r²SCAN": -54.1, "PBEsol": -58.2, "RPBE": -52.6, "optB86b-vdW": -56.0}, "400 °C": {"r²SCAN": -24.3, "PBEsol": -26.6, "RPBE": -23.5, "optB86b-vdW": -25.4}, "800 °C": {"r²SCAN": -10.5, "PBEsol": -12.0, "RPBE": -10.0, "optB86b-vdW": -11.2}}}, "the lowest form, in r²SCAN": {"form": "The guest is on a site of Nb, 0.01 Å from its centre. Empty site: Nb (5.5 Å from the guest).", "guest's nearest atoms' distances, Å": {"C": [2.27, 2.27, 2.27, 2.27, 2.28, 2.28]}, "guest's Bader charge, e": 1.7, "guest's Bader volume, Å³": 4.6, "guest's moment, μB": 0.0, "relaxation volume, Å³": -3.3, "atoms around the guest (x y z from it, Å)": "C 0.00 2.27 -0.01; C 0.00 0.00 2.27; C 2.27 -0.01 -0.01; C -0.01 -0.01 -2.27; C -2.28 -0.01 -0.01; C -0.01 -2.28 -0.01; Nb 2.21 0.00 -2.23; Nb 0.00 2.21 -2.24; Nb 2.23 2.22 -0.05; Nb 2.21 -2.25 0.00; Nb -2.25 2.21 0.00; Nb -2.22 -0.01 2.23; Nb -0.01 -2.22 2.23; Nb -2.23 -2.23 -0.01; Nb -0.02 -2.23 -2.24; Nb -2.23 -0.02 -2.24; Nb 2.21 0.04 2.27; Nb 0.04 2.21 2.27"}, "the highest saddle, in r²SCAN": {"on a hop in which": "an atom of Nb moves 3.03 Å", "that atom's nearest atoms' distances, Å": {"C": [1.97, 1.98, 2.2, 2.23]}, "guest's nearest atoms' distances, Å": {"C": [2.14, 2.18, 2.19, 2.32, 2.34, 2.53], "Nb": [2.58]}, "guest's Bader charge, e": 1.68, "guest's Bader volume, Å³": 4.5, "guest's moment, μB": 0.0, "relaxation volume, Å³": 3.8, "atoms around the guest (x y z from it, Å)": "C -0.12 0.14 -2.13; C -0.12 -2.17 0.17; C 2.18 0.13 0.17; C -2.30 0.25 0.26; C -0.23 2.32 0.24; C 0.10 -0.08 2.53; Nb -1.20 1.27 1.91; Nb 2.11 -2.09 0.16; Nb 2.13 0.14 -2.08; Nb -0.14 -2.12 -2.10; Nb -2.34 -2.07 0.26; Nb -2.36 0.14 -2.07; Nb -0.11 2.39 -2.05; Nb 2.09 2.35 0.26; Nb 2.15 0.17 2.42; Nb -0.16 -2.14 2.44"}, "path": {"about": "Energies here are r²SCAN's with the quicker settings, over form A, which is the lowest with the final ones. These hops can be repeated without end, and each round advances the guest by 1.58 Å along [1 0 -1] on average.", "forms": {"A": {"energy, eV": 0.0, "form": "The guest is on a site of Nb, 0.01 Å from its centre. Empty site: Nb (5.5 Å from the guest)."}, "B": {"energy, eV": 0.39, "form": "The guest is on a site of Nb, 0.09 Å from its centre. Empty site: Nb (3.1 Å from the guest)."}}, "hops": [{"from": "B", "to": "B", "in which": "an atom of Nb moves 3.03 Å", "top, eV": 4.88}, {"from": "B", "to": "B", "in which": "the guest moves 3.0 Å", "top, eV": 2.75}]}, "notes_on_the_results": {"doubts": ["In PBEsol and RPBE, unlike r²SCAN, this ideal crystal would gain by forming vacancies or its elements at any chemical potentials, so they have no values at the limits. In PBEsol that may come only from a slight distortion of the perfect supercell."]}, "run_times": ["r²SCAN relaxation of the perfect supercell, in our DFT code (128 atoms): 99 s on 16 vCPUs (AMD EPYC).", "r²SCAN single points at the full cutoff, on the fine mesh with a search for lower electronic states, and on the coarse mesh, in our DFT code, 2 runs (127 to 128 atoms): 658 to 736 s each on 16 vCPUs (AMD EPYC).", "single points in PBEsol, RPBE, optB86b-vdW, in our DFT code, 2 runs (127 to 128 atoms): 96 s each on 8 vCPUs (AMD EPYC).", "relaxations of a reference crystal or molecule in each functional, in our DFT code, 8 runs (1 to 8 atoms): 4 to 13 s each on 8 vCPUs (AMD EPYC).", "a search for forms and paths with the learned potential PET-OMat-S 1.0, which only proposes structures (127 atoms): 2,247 s on 8 vCPUs (AMD EPYC).", "a stretch of the search for the lowest path, which is many r²SCAN relaxations and elastic bands, in our DFT code (127 atoms): 192 s on one H100.", "r²SCAN single points at the full cutoff, on the fine mesh with a search for lower electronic states, and on the coarse mesh, in our DFT code, 5 runs (127 to 128 atoms): 26 to 38 s each on one H100.", "single points in PBEsol, RPBE, optB86b-vdW, in our DFT code, 2 runs (127 to 128 atoms): 10 to 21 s each on one H100.", "a search for single sites' forms with the learned potential PET-OMat-S 1.0, which only proposes structures, 2 runs (127 to 128 atoms): 63 to 439 s each on 4 vCPUs (AMD EPYC).", "r²SCAN relaxations of one site, in our DFT code, 2 runs (127 to 128 atoms): 206 to 807 s each on 8 vCPUs (AMD EPYC, AMD EPYC 9755)."]}